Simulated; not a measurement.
{"series": "CCHCHCHCCHCHC*, on the clean faces of conductors", "what_changes": "the face", "about": "These values are gathered from the members' own records, and the series may have further members that aren't given here. A pair of members is compared in the methods that have both. The methods disagree on it if two put it in opposite orders, each by more than any stated margin, and it's otherwise too close to tell if one is within that margin. Signs are counted likewise. A percentage is null where the mean size is within the margin. Agreement between methods doesn't show that they're right.", "quantities": [{"quantity": "the energy of 8 CH4(g) → CCHCHCHCCHCHC* + 13.5 H2(g), in eV", "methods_and_checks": ["Plane-wave PAW DFT. rev-vdW-DF2 made the structures and vibrations, from starts that learned potentials proposed, and r²SCAN+rVV10, optB88-vdW and RPBE are single points on those structures. optB88-vdW is close kin to rev-vdW-DF2, so their agreement shows little, and RPBE has no dispersion, so it binds large fragments too weakly. A star marks what is adsorbed. Each fragment is alone in its cell on a clean face, where a film that grows is crowded and rough. Energies are electronic, with no zero-point energy unless they say so. Against 9 binding energies of H, O and small molecules on Ru, Rh and Ir, derived from measurements, the mean absolute error was 0.33 eV (29% of the mean size) in rev-vdW-DF2, 0.49 (43%) in r²SCAN+rVV10, 0.33 (29%) in optB88-vdW and 0.29 (25%) in RPBE. In rev-vdW-DF2, all of them were too strong. RPBE's error is mostly that of NH₃ and two alkanes, which it binds too weakly or not at all. In rev-vdW-DF2, 7 differences between them of over 0.2 eV (0.61 on average) were 25% off, and 100% had the right sign. So rev-vdW-DF2 missed our pass mark (0.2 eV and 25%, with differences under 50% off and 85% right in sign). Trends between faces are barely tested. No measured case had a halogen, a precursor or a large ligand, or was on Mo or a compound."], "members": [{"member": "Pt(111)", "rev-vdW-DF2": 8.39, "r²SCAN+rVV10": 9.02, "optB88-vdW": 8.61, "RPBE": 11.35}, {"member": "Rh(111)", "rev-vdW-DF2": 7.41, "r²SCAN+rVV10": 8.14, "optB88-vdW": 7.66, "RPBE": 10.43}], "agreement": {"margin": 0.05, "all methods but RPBE": {"on_each_member's_sign": {"agree": 2, "disagree": 0}, "on_each_pair's_order": {"agree": 1, "disagree": 0}}, "all methods": {"on_each_member's_sign": {"agree": 2, "disagree": 0}, "on_each_pair's_order": {"agree": 1, "disagree": 0}}, "r²SCAN+rVV10 against rev-vdW-DF2": {"on_each_member's_sign": {"agree": 2, "disagree": 0}, "on_each_pair's_order": {"agree": 1, "disagree": 0}, "mean_difference": 0.68, "mean_absolute_difference_as_percent_of_the_mean_size": 8.6, "mean_absolute_difference_in_changes_between_members_as_percent_of_their_mean_size": 10.2}, "optB88-vdW against rev-vdW-DF2": {"on_each_member's_sign": {"agree": 2, "disagree": 0}, "on_each_pair's_order": {"agree": 1, "disagree": 0}, "mean_difference": 0.235, "mean_absolute_difference_as_percent_of_the_mean_size": 3.0, "mean_absolute_difference_in_changes_between_members_as_percent_of_their_mean_size": 3.1}, "RPBE against rev-vdW-DF2": {"on_each_member's_sign": {"agree": 2, "disagree": 0}, "on_each_pair's_order": {"agree": 1, "disagree": 0}, "mean_difference": 2.99, "mean_absolute_difference_as_percent_of_the_mean_size": 37.8, "mean_absolute_difference_in_changes_between_members_as_percent_of_their_mean_size": 6.1}}}]}